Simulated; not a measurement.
{"formula": "ThS", "space_group": "Fm-3m", "property": "relaxed structure and ground state", "method": {"name": "PBE0", "program": "dft", "in_general": "The crystal is relaxed with density functional theory in a plane-wave PAW code, using PBE0, a hybrid functional with a quarter of exact exchange, with spin. DFT starts from a learned potential's guess (PET-MAD or PET-OMat) where that lies near the starting structure, and from the starting structure too where the guess goes far. A few collinear magnetic orders are tried wherever a moment survives, and the relaxation keeps the starting symmetry unless such an order lowers it. All this is at 0 K, for perfectly ordered crystals, without zero-point energy, spin–orbit coupling, a Hubbard U or long-range dispersion forces. Here r²SCAN relaxes each crystal first and searches its magnetic orders. PBE0 then relaxes it again on a coarser k-mesh, and its energy is corrected to the usual mesh by the change that r²SCAN shows between the two. In HSE06, where we tested it, that leaves an error of about 2 meV per atom in an insulator, and up to 20 in a metal. Where both functionals give a crystal no moments and a gap of over 0.15 eV, and r²SCAN shows that the coarser mesh displaces its structure, that is corrected in the same way."}, "notes": ["Thorium has no stable isotope, so this crystal is radioactive.", "PBE0 began from r²SCAN's result, and ran on a coarser k-mesh. Its energy is corrected to the usual mesh by the change that r²SCAN shows between the two, which in a metal leaves it uncertain by 5 to 20 meV per atom."], "values": {"volume_Å3_per_atom": 23.01, "density_g_per_cm3": 9.53, "formation_energy_eV_per_atom": -2.012, "band_gap_eV": 0.0, "magnetic_order": "none"}, "structure": {"cell": {"a": 5.688}, "sites": [["Th", "4a", 0, 0, 0], ["S", "4b", 0.5, 0.5, 0.5]], "relaxed_in": "PBE0", "starting_structure": "a measured one from the Crystallography Open Database", "before_relaxation": {"space_group": "Fm-3m", "cell": {"a": 5.671}, "sites": [["Th", "4a", 0, 0, 0], ["S", "4b", 0.5, 0.5, 0.5]]}}, "measured": ["Measured at an unlisted temperature: a = 5.671 Å (Lovell et al., Journal of Nuclear Materials 39, 303, 1971; COD 1538652). The relaxed volume is 0.9% larger."], "notes_on_the_results": {"notes": ["Relaxed ThS: space group Fm-3m, 2 atoms in the primitive cell, 23.01 Å³ per atom, 9.53 g/cm³", "Neighbours: Th has 6 S at 2.84 Å [ThS₆ octahedron]. S has 6 Th at 2.84 Å.", "Formation energy: −2.012 eV per atom, from fcc Th (space group Fm-3m) and orthorhombic S₈ (space group Fddd).", "Magnetism: no moments. No lower state with moments came from a search in r²SCAN.", "r²SCAN had relaxed the crystal to 23.43 Å³ per atom.", "Band gap (PBE0): none, so it is a metal."]}, "run_times": {"this_calculation": ["r²SCAN single point, 10 runs: from 3 s (2 atoms, 11×11×11 k-mesh, light settings) to 8 s (4 atoms, 864 k-points, spin-polarised, light settings) on 4 vCPUs, summing to 58 s.", "r²SCAN relaxation, 3 runs (2 atoms, 4 steps): from 6 s (17×17×17 k-mesh) to 10 s (12×12×12 k-mesh, spin-polarised) on 4 vCPUs (AMD EPYC), summing to 25 s.", "PBE0 relaxation (2 atoms, 1,024 k-points, 5 steps): 2.4 min on 16 vCPUs (AMD EPYC).", "Together these used 44 vCPU-minutes."]}}